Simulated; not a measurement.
{"series": "Loss of OH from Sc(OH)Z2 as a radical, in the gas", "what_changes": "the ligand Z, which stays", "about": "These values are gathered from the members' own records, and the series may have further members that aren't given here. A pair of members is compared in the methods that have both. The methods disagree on it if two put it in opposite orders, each by more than any stated margin, and it's otherwise too close to tell if one is within that margin. Signs are counted likewise. A percentage is null where the mean size is within the margin. Agreement between methods doesn't show that they're right.", "quantities": [{"quantity": "the reaction's enthalpy at 298 K, in kJ/mol", "methods_and_checks": ["Single points, in Gaussian bases, on PBE0-D3(BJ) structures, with shared vibrational and spin–orbit terms. CCSD(T) is in a triple-zeta basis, with MP2's correction to quadruple zeta. A member may never have been made. The check that follows covers only the members that are marked as within it. On 30 measured transition metals' bond enthalpies (nearly all to F, Cl or methyl, and none of them to Zr or Hf), ωB97M-V is off by a mean of 18 kJ/mol (4.8%), and passes the marks that were set beforehand."], "members": [{"member": "ScCp2(OH) (Z = Cp)", "ωB97M-V": 481.0, "PBE0-D3(BJ)": 468.8, "r²SCAN-D4": 482.7, "ωB97M(2)": 497.3, "CCSD(T)": 499.0}, {"member": "ScCl2(OH) (Z = Cl)", "ωB97M-V": 527.5, "PBE0-D3(BJ)": 519.4, "r²SCAN-D4": 527.2, "ωB97M(2)": 536.7, "CCSD(T)": 544.5}, {"member": "Sc(OH)3 (Z = OH, hydroxo)", "ωB97M-V": 527.0, "PBE0-D3(BJ)": 509.6, "r²SCAN-D4": 515.9, "ωB97M(2)": 522.3, "CCSD(T)": 536.8}], "agreement": {"margin": 4.0, "all methods": {"on_each_member's_sign": {"agree": 3, "disagree": 0}, "on_each_pair's_order": {"agree": 2, "disagree": 0, "too_close_to_tell": 1}}, "PBE0-D3(BJ) against ωB97M-V": {"on_each_member's_sign": {"agree": 3, "disagree": 0}, "on_each_pair's_order": {"agree": 2, "disagree": 0, "too_close_to_tell": 1}, "mean_difference": -12.6, "mean_absolute_difference_as_percent_of_the_mean_size": 2.5, "mean_absolute_difference_in_changes_between_members_as_percent_of_their_mean_size": 20.0}, "r²SCAN-D4 against ωB97M-V": {"on_each_member's_sign": {"agree": 3, "disagree": 0}, "on_each_pair's_order": {"agree": 2, "disagree": 0, "too_close_to_tell": 1}, "mean_difference": -3.23, "mean_absolute_difference_as_percent_of_the_mean_size": 0.9, "mean_absolute_difference_in_changes_between_members_as_percent_of_their_mean_size": 27.5}, "ωB97M(2) against ωB97M-V": {"on_each_member's_sign": {"agree": 3, "disagree": 0}, "on_each_pair's_order": {"agree": 2, "disagree": 0, "too_close_to_tell": 1}, "mean_difference": 6.93, "mean_absolute_difference_as_percent_of_the_mean_size": 2.0, "mean_absolute_difference_in_changes_between_members_as_percent_of_their_mean_size": 45.2}, "CCSD(T) against ωB97M-V": {"on_each_member's_sign": {"agree": 3, "disagree": 0}, "on_each_pair's_order": {"agree": 2, "disagree": 0, "too_close_to_tell": 1}, "mean_difference": 14.9, "mean_absolute_difference_as_percent_of_the_mean_size": 2.9, "mean_absolute_difference_in_changes_between_members_as_percent_of_their_mean_size": 17.6}}}, {"quantity": "the length of the bond that breaks, in Å", "methods_and_checks": ["Relaxed in PBE0-D3(BJ), in the DFT code. On 33 measured gas-phase bond lengths, PBE0-D3(BJ) is off by a mean of 0.009 Å (0.5%), and passes the marks that were set beforehand."], "members": [{"member": "ScCp2(OH) (Z = Cp)", "PBE0-D3(BJ)": 1.914}, {"member": "ScCl2(OH) (Z = Cl)", "PBE0-D3(BJ)": 1.825}, {"member": "Sc(OH)3 (Z = OH, hydroxo)", "PBE0-D3(BJ)": 1.875}]}]}